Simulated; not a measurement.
{"formula": "MgCoMn3O8", "space_group": "C2/m", "property": "magnetic ground state among collinear orders", "method": {"name": "r²SCAN+U (U = 2.3 eV on Co and 1.7 eV on Mn)", "program": "dft", "known_error": "On oxides and halides with a U in our tests, it told rightly whether a magnet has a net moment or is an antiferromagnet in 158 of 184, missed measured ordered moments by 0.3 μB on average, and gave an order to 10 of 11 that really have none. Its competing phases and elements may have used one too. Put on one zero, their energies agreed within 0.13 meV per atom in nine of ten, but about one magnetic run in fifty ended in another state."}, "notes": ["The moments are spins alone, and a site's is that within a sphere whose radius is about 0.4 of its atom's shortest bond.", "A label such as Mn1 counts that element's sites, in the structure's order.", "In our tests on oxides, the gap in r²SCAN with a U missed measured ones by 0.5 eV on average, and was about as often too wide as too narrow."], "caution": "Some of these results are doubtful; see the notes after them.", "structure": {"cell": {"a": 10.136, "b": 5.748, "c": 5.691, "beta": 122.15}, "sites": [["Mg", "2a", 0, 0, 0], ["Co", "2b", 0, 0.5, 0], ["Mn", "2d", 0, 0.5, 0.5], ["Mn", "4e", 0.25, 0.25, 0], ["O", "4i", 0.2351, 0, 0.2021], ["O", "4i", 0.2796, 0, 0.807], ["O", "8j", 0.0293, 0.2644, 0.772]], "relaxed_in": "r²SCAN+U (U = 2.3 eV on Co and 1.7 eV on Mn)", "starting_structure": "a calculated one from the Materials Project"}, "values": {"magnetic_order": "ferrimagnetic", "kind_of_order_is_decided_in_this_method": true, "net_moment_μB_per_formula_unit": 8.0, "magnetisation_T": 0.66, "site_moments_μB": {"Co": -1.8, "Mn1": 3.43, "Mn2": 2.65, "O1": 0.04, "O3": -0.06}, "list_of_orders": [{"order": "the ground state's order (spins opposed in all of the Co–Mn1 pairs at 2.86 Å and all of the Co–Mn2 pairs at 2.92 Å)", "energy_meV_per_magnetic_atom": -24}, {"order": "spins opposed in half of the Co–Mn1 pairs at 2.86 Å and all of the Co–Mn2 pairs at 2.92 Å", "energy_meV_per_magnetic_atom": -17.3}, {"order": "spins opposed in half of the Co–Mn1 pairs at 2.86 Å and half of the Co–Mn2 pairs at 2.92 Å", "energy_meV_per_magnetic_atom": -11.5}, {"order": "parallel spins", "energy_meV_per_magnetic_atom": 0}]}, "ground_state": {"method": "r²SCAN+U", "program": "dft", "energy_above_hull_meV_per_atom": 126}, "notes_on_the_results": {"notes": ["By their coarse meshes of k-points, the list's energies can be several meV off.", "Another structure of this formula, one from the Materials Project in space group R-3m, lies 69 meV per atom below the crystal.", "Spins are opposed in all of the Co–Mn1 pairs at 2.85 Å and in none of the Mn2–Mn2 pairs at 2.87 Å.", "This is the lowest state found from 19 collinear starts. The list's distances and energies, per Co or Mn atom, are from rougher runs with fewer k-points, on the structure relaxed from parallel spins. With the two compared states relaxed and with the full k-points, this state lies 27 meV per Co or Mn atom below parallel spins. The list leaves out further states, from −8.4 up. In the list, the state at 0 is a metal.", "The electrons with a U may settle in several states, and this is the lowest that a search found in this cell. A run that starts from free atoms' orbitals, with high parallel spins, ends instead in another insulating state. That lies 19 meV per atom above the lowest state that a search of the orbitals finds, with both on a starting guess that a learned potential had relaxed and DFT hadn't."]}}